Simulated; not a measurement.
{"formula": "SrCaMgBi2", "space_group": "Cmc2_1", "property": "infrared spectrum", "method": {"name": "r²SCAN+rVV10, from the harmonic vibrations at Γ and the Born charges, with the response to a field in r²SCAN", "program": "dft", "known_error": "In our tests of r²SCAN on 200 measured infrared and Raman lines of 41 crystals, half of the frequencies were within 1.6% and nine in ten within 7%, soft ones worst, but no intensity was compared with a measurement."}, "notes": ["By symmetry, the optical modes are 5A2, seen in Raman spectra alone; and 9A1 + 4B1 + 9B2, seen in both Raman and infrared spectra.", "Only a few kinds of bond are examined in naming a mode's motion, so it may also stretch others.", "The lines are at their harmonic, transverse frequencies. Stability away from Γ wasn't calculated. Intensities are areas, averaged over directions and for a mole of the formula as it's written. A relative one has the largest as 100, and is null where symmetry forbids the line. Brackets give the direction of the field that is absorbed. Only the main shares of the kinetic energy are given.", "The remaining notes are on the crystal's structure and ground state.", "The ground state's two gaps alone don't show whether spin–orbit coupling has inverted the bands.", "Without spin–orbit coupling, the gap in r²SCAN+rVV10 of a compound of Pb, Bi or Po can be far wider than the real one, as it is in PbTe and Bi₂Te₃.", "With spin–orbit coupling a gap in r²SCAN+rVV10 is usually too narrow, unless the bands are inverted, so it needn't be nearer the real one than the gap without."], "caution": "Some of these results are doubtful; see the notes after them.", "structure": {"cell": {"a": 4.798, "b": 18.331, "c": 7.412}, "sites": [["Sr", "4a", 0, 0.1978, 0], ["Ca", "4a", 0, 0.02, 0.2968], ["Mg", "4a", 0, 0.4035, 0.1245], ["Bi", "4a", 0, 0.1715, 0.5179], ["Bi", "4a", 0, 0.4371, 0.517]], "relaxed_in": "r²SCAN+rVV10", "starting_structure": "a guess, made by putting other elements into another crystal's structure, and relaxing or resizing it with learned potentials"}, "values": {"infrared_active_lines": 22, "strongest_line_cm-1": 163, "its_intensity_km_per_mol": 302, "total_intensity_km_per_mol": 1105, "highest_polar_longitudinal_frequency_cm-1": 256, "lines": [{"frequency_cm-1": 48, "symmetry": "B2 (∥ b)", "relative_intensity": 0, "raman_active": true, "kinetic_energy": "Bi 91%"}, {"frequency_cm-1": 50, "symmetry": "A1 (∥ c)", "relative_intensity": 2, "raman_active": true, "kinetic_energy": "Bi 84%"}, {"frequency_cm-1": 56, "symmetry": "A1 (∥ c)", "relative_intensity": 8, "raman_active": true, "kinetic_energy": "Sr 58%, Bi 37%"}, {"frequency_cm-1": 57, "symmetry": "A2", "relative_intensity": null, "raman_active": true, "kinetic_energy": "Bi 76%, Sr 20%"}, {"frequency_cm-1": 60, "symmetry": "A1 (∥ c)", "relative_intensity": 13, "raman_active": true, "kinetic_energy": "Bi 73%, Sr 22%"}, {"frequency_cm-1": 71, "symmetry": "B1 (∥ a)", "relative_intensity": 0, "raman_active": true, "kinetic_energy": "Bi 90%"}, {"frequency_cm-1": 72, "symmetry": "B2 (∥ b)", "relative_intensity": 0, "raman_active": true, "kinetic_energy": "Sr 60%, Bi 38%"}, {"frequency_cm-1": 73, "symmetry": "A2", "relative_intensity": null, "raman_active": true, "kinetic_energy": "Bi 90%"}, {"frequency_cm-1": 79, "symmetry": "B2 (∥ b)", "relative_intensity": 0, "raman_active": true, "kinetic_energy": "Bi 65%, Sr 32%"}, {"frequency_cm-1": 82, "symmetry": "A1 (∥ c)", "relative_intensity": 0, "raman_active": true, "kinetic_energy": "Bi 95%"}, {"frequency_cm-1": 88, "symmetry": "B2 (∥ b)", "relative_intensity": 0, "raman_active": true, "kinetic_energy": "Bi 98%"}, {"frequency_cm-1": 96, "symmetry": "B1 (∥ a)", "relative_intensity": 15, "raman_active": true, "kinetic_energy": "Sr 80%, Bi 16%"}, {"frequency_cm-1": 101, "symmetry": "A2", "relative_intensity": null, "raman_active": true, "kinetic_energy": "Sr 71%, Bi 28%"}, {"frequency_cm-1": 113, "symmetry": "A1 (∥ c)", "relative_intensity": 7, "raman_active": true, "kinetic_energy": "Sr 81%"}, {"frequency_cm-1": 114, "symmetry": "B2 (∥ b)", "relative_intensity": 79, "raman_active": true, "kinetic_energy": "Sr 70%, Bi 23%"}, {"frequency_cm-1": 135, "symmetry": "A1 (∥ c)", "relative_intensity": 34, "raman_active": true, "kinetic_energy": "Ca 70%"}, {"frequency_cm-1": 153, "symmetry": "A2", "relative_intensity": null, "raman_active": true, "kinetic_energy": "Ca 99%"}, {"frequency_cm-1": 154, "symmetry": "A1 (∥ c)", "relative_intensity": 11, "raman_active": true, "kinetic_energy": "Ca 83%"}, {"frequency_cm-1": 163, "symmetry": "B1 (∥ a)", "relative_intensity": 100, "raman_active": true, "kinetic_energy": "Ca 81%"}, {"frequency_cm-1": 163, "symmetry": "B2 (∥ b)", "relative_intensity": 0, "raman_active": true, "kinetic_energy": "Mg 57%, Ca 38%", "motion": "stretches Mg–Bi"}, {"frequency_cm-1": 166, "symmetry": "B2 (∥ b)", "relative_intensity": 11, "raman_active": true, "kinetic_energy": "Ca 72%"}, {"frequency_cm-1": 170, "symmetry": "A1 (∥ c)", "relative_intensity": 26, "raman_active": true, "kinetic_energy": "Mg 78%", "motion": "stretches Mg–Bi"}, {"frequency_cm-1": 229, "symmetry": "B2 (∥ b)", "relative_intensity": 5, "raman_active": true, "kinetic_energy": "Ca 52%, Mg 46%", "motion": "stretches Mg–Bi"}, {"frequency_cm-1": 240, "symmetry": "B2 (∥ b)", "relative_intensity": 16, "raman_active": true, "kinetic_energy": "Mg 71%, Ca 24%", "motion": "stretches Mg–Bi"}, {"frequency_cm-1": 242, "symmetry": "A1 (∥ c)", "relative_intensity": 6, "raman_active": true, "kinetic_energy": "Mg 89%", "motion": "stretches Mg–Bi"}, {"frequency_cm-1": 248, "symmetry": "A2", "relative_intensity": null, "raman_active": true, "kinetic_energy": "Mg 93%", "motion": "stretches Mg–Bi"}, {"frequency_cm-1": 249, "symmetry": "B1 (∥ a)", "relative_intensity": 31, "raman_active": true, "kinetic_energy": "Mg 89%", "motion": "stretches Mg–Bi"}]}, "ground_state": {"method": "r²SCAN+rVV10", "program": "dft", "energy_above_hull_meV_per_atom": 0, "magnetic_order": "none"}, "notes_on_the_results": {"notes": ["The Born charges, as means over directions and each element's atoms, are 2.54 for Sr, 2.02 for Ca, 1.59 for Mg and −3.07 for Bi. A line's dipole needn't follow from the mean Born charges, since their principal values run from 2.11 to 3.17 for Sr and from 1.52 to 2.46 for Ca.", "Spin–orbit coupling more than halves the gap in r²SCAN+rVV10, so these values, which leave it out, may be far off."]}, "run_times": {"this_property": ["r²SCAN+rVV10 finite-difference Γ-point phonons with their ground state (10 atoms, 80 k-points): 98 s on 16 vCPUs (AMD EPYC).", "r²SCAN DFPT permittivity and Born charges with their ground state (10 atoms, 80 k-points, 630-point k-mesh for the density and further k-points of its own for the field's response): 2.7 min on 16 vCPUs (AMD EPYC).", "Together these used 69 vCPU-minutes."]}}